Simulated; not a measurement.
{"formula": "Sc4SiSe2S", "space_group": "P2/m", "property": "plasma frequency and Fermi velocity", "method": {"name": "r²SCAN", "program": "The DFT code and BoltzTraP2 26.3.1", "known_error": "In our tests on 28 metals, its plasma frequencies missed the measured ones by 13% in the median and were mostly too high, most of all in the magnets Fe and FeSn, at 1.7 and 2.6 times the measured."}, "notes": ["BoltzTraP2 interpolated the bands from 2610 irreducible k-points. The sums over the Fermi surface are at 300 K, without spin–orbit coupling. The plasma frequency is Drude's, unscreened. All electrons are taken to have one mean free path λ, which isn't calculated. Correlations that make electrons heavier are left out."], "structure": {"cell": {"a": 6.604, "b": 3.803, "c": 6.686, "beta": 109.2}, "sites": [["Sc", "2m", 0.2534, 0, 0.7715], ["Sc", "2n", 0.2416, 0.5, 0.2325], ["Si", "1a", 0, 0, 0], ["Se", "1f", 0, 0.5, 0.5], ["Se", "1g", 0.5, 0, 0.5], ["S", "1e", 0.5, 0.5, 0]], "relaxed_in": "r²SCAN", "starting_structure": "a calculated one from the Alexandria database"}, "values": {"plasma_frequency_eV": 3.88, "rms_fermi_velocity_1e5_m_per_s": 5.44, "resistivity_times_mean_free_path_1e-16_ohm_m2": 18.6, "lowest_plasma_frequency_eV": 3.27, "highest_plasma_frequency_eV": 4.34, "resistivity_times_mean_free_path_along_best_axis_1e-16_ohm_m2": 15.5, "resistivity_times_mean_free_path_along_worst_axis_1e-16_ohm_m2": 25.2}, "ground_state": {"method": "r²SCAN", "program": "dft", "energy_above_hull_meV_per_atom": 13, "magnetic_order": "none"}, "notes_on_the_results": {"notes": ["The plasma frequency is 4.34 eV at 8° from a, 3.96 along b and 3.27 at 8° from the normal to the ab plane, with a root mean square of 3.88. On their own k-mesh, these sums have 0.39 states per eV and atom at the Fermi level.", "The resistivity times λ is 15.5 × 10⁻¹⁶ Ω m² at 5° from a, 17.6 along b and 25.2 at 5° from the normal to the ab plane, with a harmonic mean of 18.6."]}, "run_times": {"this_property": ["r²SCAN single point with band energies, 7 runs (8 atoms, 250 k-points): from 10 s (bands at 134 k-points) to 33 s (bands at 2,610 k-points) on 16 vCPUs (AMD EPYC), summing to 1.7 min.", "BoltzTraP2, band interpolation and Boltzmann transport, 4 runs (8 atoms, 4 bands): from 4 s (134 irreducible k-points) to 41 s (2,610 irreducible k-points) on 4 vCPUs (AMD EPYC), summing to 53 s.", "Together these used 31 vCPU-minutes."]}}